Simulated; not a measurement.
{"formula": "NdTa7O19", "space_group": "P-6c2", "property": "large polarons", "method": {"name": "r²SCAN, by Fröhlich's model and Feynman's solution of it, from the band masses, the Born charges and the vibrations at Γ", "program": "our DFT code", "known_error": "In our tests on six simple semiconductors and halides, the electrons' coupling lay within 20% of the value that follows from measurements in five (listed by Devreese, arXiv:cond-mat/0004497) and was half of it in CuCl (whose measured phonon we took from memory), and holes, edges of d or f bands and compounds of Pb, Bi or Po weren't tested; none of those tests used our PAW files with 4f in the core."}, "notes": ["Spin–orbit coupling is left out. Where an edge is made of the levels of Ta, other than s levels, it can change that carrier's mass severalfold, and the other values change with the mass.", "With 4f held in the core, the band edges are those of the other electrons, and the real crystal may have a 4f level between them.", "Masses are in electron masses, at the polar phonons' energy from each band edge, and α is the Fröhlich coupling. The model leaves out short-range forces, which can trap a carrier whatever its α.", "The remaining notes are on the crystal's structure and ground state.", "Nd is calculated as trivalent, with its 4f electrons held in the core, so their moment and levels are left out. Its PAW file is pslibrary's, regenerated with an added f projector that was set by agreement with VASP.", "The gap in r²SCAN is usually too narrow, but the 4f levels that are left out, above all Pr's and Tb's, can really lie inside a wide gap, and make the real one narrower still.", "With spin–orbit coupling a gap in r²SCAN is usually too narrow, so it needn't be nearer the real one than the gap without.", "The ground state's values with spin–orbit coupling are our DFT code's without it, plus the changes that VASP finds in r²SCAN, since our DFT code can't add it with our PAW files that hold 4f electrons in the core."], "caution": "The crystal's structure or ground state is in some doubt; see the notes after the results.", "values": {"electron_frohlich_coupling": null, "electron_polaron_binding_meV": null, "electron_polaron_mass_m_e": null, "hole_frohlich_coupling": null, "hole_polaron_binding_meV": null, "hole_polaron_mass_m_e": null, "mean_longitudinal_polar_phonon_meV": 81}, "structure": {"cell": {"a": 6.232, "c": 19.981}, "sites": [["Nd", "2a", 0, 0, 0], ["Ta", "2c", "1/3", "2/3", 0], ["Ta", "12l", 0.0266, 0.3345, 0.1561], ["O", "4g", 0, 0, 0.1319], ["O", "4h", "1/3", "2/3", 0.1677], ["O", "6k", 0.0431, 0.2896, 0.25], ["O", "12l", 0.0976, 0.3855, 0.057], ["O", "12l", 0.4205, 0.0874, 0.6536]], "relaxed_in": "r²SCAN", "starting_structure": "a measured one from the Crystallography Open Database"}, "ground_state": {"method": "r²SCAN", "program": "our DFT code", "energy_above_hull_meV_per_atom": 0, "magnetic_order_without_4f_moments": "none"}, "notes_on_the_results": {"notes": ["ε∞ is 5.10 and ε₀ is 38.2, and 1/ε∞ − 1/ε₀, as a mean over directions, is 0.170. The longitudinal polar modes that screen most lie between 46 and 117 meV.", "Electrons, at K: the conductivity mass is 1.4, and α uses ⟨√m⟩² = 3.6. Summed over the polar modes, α is 4.31, and with a mean phonon of 79 meV the length √(ħ/2mω) is 3.6 Å. The polaron is bound by 364 meV, and its mass is 8.2. With the band's anisotropy, the coupling is taken to add to the polaron's mass as α = 5.80 would in a round band. By direction and band, the masses run from about 0.67 to 8.3 or more, so one mass stands for them only roughly. The polaron's mass is unsure, since at so strong a coupling it rises steeply with any error in α, and the carrier may trap itself. None of these numbers for the electrons counts as a value, since in r²SCAN another valley at M, or a flat stretch of the band, lies within 0.05 eV of their edge, and the model leaves that out.", "Holes, at K: the conductivity mass is 2.0, and α uses ⟨√m⟩² = 11. Summed over the polar modes, α is 7.41, and with a mean phonon of 81 meV the length √(ħ/2mω) is 2.1 Å. The polaron is bound by 706 meV, and its mass is 8.1. With the band's anisotropy, the coupling is taken to add to the polaron's mass as α = 5.05 would in a round band. By direction and band, the masses run from about 6.0 to 23 or more, so one mass stands for them only roughly. The polaron's binding and mass are unsure, since so strongly coupled a carrier may well trap itself and hop, which a large polaron's model doesn't describe. None of these numbers for the holes counts as a value, since in some directions their band turns back short of the energy at which its mass is fitted, which can make the conductivity mass several times too light, and since in r²SCAN another valley at Γ, or a flat stretch of the band, lies within 0.05 eV of their edge, and the model leaves that out.", "The remaining notes are on the crystal's structure and ground state.", "Learned potentials relaxed some other structures of this formula and put them higher, and DFT didn't calculate them, so one may still be lower.", "The ground state's band edges weren't searched for again with spin–orbit coupling, so its gap with that may be too wide."]}, "run_times": {"this_property": ["Our DFT code, r²SCAN DFPT Γ-point phonons, permittivity and Born charges with their ground state (54 atoms, 32 k-points, 32-point k-mesh for the field's response in a reduced basis): 2.2 h on 16 vCPUs (Intel Xeon).", "Our DFT code, r²SCAN single point with band energies, 6 runs (54 atoms, 32 k-points): from 14 s (bands at 3 k-points) to 68 s (bands at 56 k-points) on 16 vCPUs (Intel Xeon), summing to 3.0 min.", "Together these used 37 vCPU-hours."]}}